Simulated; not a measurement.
{"material": "amorphous Si₆₆Zn₃₄ oxide", "nominal_atomic_percent": {"O": 62.41, "Si": 24.81, "Zn": 12.78}, "how_its_cells_were_made": "The learned potential PET-MAD-S 1.6 cooled 6 melts of about 101 atoms (starting temperature 3700 to 4300 K) at 81 to 95 K/ps, with its pressure corrected to DFT's, to 45% of their starting temperature, and then to 300 K in a few ps. VASP, in r²SCAN+rVV10 without spin, then relaxed each glass's atoms and volume at 0 K. Springs kept the hot anions from pairing. So fast a quench leaves more disorder than a real glass has, and the composition may really crystallise or unmix.", "cell": "Number 3 of 6. One cell's values scatter about the glass's.", "atoms_in_the_cell": {"O": 63, "Si": 25, "Zn": 13}, "structure": {"method": "A learned potential's quench, last relaxed in r²SCAN+rVV10 by our DFT code.", "cubic_cell_side_angstrom": 11.343, "positions_angstrom": {"O": [[0.53, 8.39, 7.03], [10.84, 10.52, 8.44], [0.67, 1.7, 0.41], [10.34, 2.97, 1.96], [7.52, 2.92, 8.83], [6.54, 6.29, 2.42], [6.11, 8.94, 2.43], [3.99, 2.07, 0.77], [9.71, 1.59, 9.18], [4.9, 5.8, 6.29], [10.73, 3.7, 6.51], [2.71, 0.5, 4.57], [3.13, 1.71, 7.39], [3.34, 4.48, 11.23], [4.46, 10.07, 5.23], [0.58, 5.62, 9.08], [7.57, 5.42, 6.45], [9.54, 4.36, 9.2], [0.55, 1.49, 7.78], [3.66, 9.79, 10.74], [0.11, 7.42, 4.63], [8.62, 2.73, 11.27], [5.11, 0.32, 3.17], [0.79, 9.91, 4.14], [4.95, 1.37, 5.5], [2.31, 0.34, 9.47], [1.1, 10.41, 0.06], [3.9, 7.34, 9.64], [7.33, 5.86, 11.21], [5.19, 3.1, 10.03], [3.31, 5.69, 2.24], [5.79, 8.45, 11.26], [11.15, 4.03, 11.04], [5.69, 4.14, 1.07], [9.46, 8.59, 5.88], [6.48, 10.94, 0.92], [8.12, 4.37, 1.93], [9.7, 0.67, 6.59], [8.12, 8.53, 9.17], [6.09, 5.17, 8.62], [6.94, 7.87, 4.57], [1.78, 10.69, 7.14], [8.61, 10.68, 3.77], [1.43, 4.02, 1.68], [6.48, 7.54, 7.32], [10.45, 11.22, 1.6], [10.33, 6.29, 6.72], [8.22, 8.86, 0.86], [7.25, 9.92, 6.94], [1.59, 9.12, 9.25], [2.1, 7.85, 3.03], [8.18, 1.74, 2.45], [1.66, 0.2, 2.28], [3.53, 3.64, 5.7], [11.0, 8.4, 2.21], [5.41, 3.0, 7.41], [5.51, 9.36, 8.88], [1.61, 6.36, 0.27], [4.56, 7.38, 3.79], [0.11, 1.09, 4.24], [2.47, 5.44, 7.38], [10.13, 6.54, 10.83], [2.68, 5.94, 4.81]], "Si": [[6.04, 3.55, 8.78], [4.67, 8.64, 10.09], [6.21, 5.94, 7.21], [2.01, 0.75, 7.94], [1.35, 0.08, 3.85], [6.9, 5.22, 1.24], [0.59, 0.21, 1.07], [3.15, 6.7, 3.47], [4.25, 2.42, 6.47], [3.4, 5.22, 6.08], [0.8, 9.65, 7.94], [6.94, 8.92, 8.21], [10.43, 0.7, 8.03], [10.71, 5.23, 10.06], [6.66, 9.32, 0.95], [4.32, 0.16, 4.58], [8.88, 2.89, 9.69], [2.4, 5.17, 1.02], [10.78, 7.68, 6.08], [0.27, 3.16, 0.95], [8.74, 2.95, 1.54], [2.21, 10.26, 10.25], [0.67, 8.42, 3.5], [6.06, 7.55, 3.26], [4.56, 3.42, 0.15]], "Zn": [[8.26, 7.4, 10.68], [8.18, 7.17, 5.82], [8.79, 10.44, 5.77], [9.2, 4.65, 7.05], [0.61, 5.0, 7.19], [7.03, 0.16, 2.88], [5.97, 9.19, 5.64], [11.01, 2.08, 5.76], [2.36, 6.35, 9.38], [9.8, 0.87, 3.19], [9.41, 9.62, 2.15], [4.87, 0.58, 1.24], [0.04, 7.29, 0.73]]}}, "density": {"method": "The volume that VASP's r²SCAN+rVV10 gave after the learned potential's quench.", "known_error": "It was 4% from the measured density (root mean square) in 45 oxide glasses and dense films.", "g_per_cm3": 2.91}, "thermal_conductivity": {"method": "Calculated by the harmonic theory of Allen and Feldman, in r²SCAN+rVV10 without spin, by our plane-wave PAW DFT code. That relaxed the cell's atoms again at its volume, to 0.003 eV/Å, and found its force constants by perturbation theory, at 500 eV and Γ. They were interpolated to 4×4×4 wavevectors, with the long-ranged forces of the Born charges. A mode's diffusivity sums its couplings to the others by the heat flux, and we gave that sum's delta function a Gaussian's standard deviation of 1.3 meV, which is four spacings of the lower half of the modes. The modes have Bose–Einstein statistics, and the structure is frozen at every temperature. Anharmonicity, the long free paths of sound waves, any electrons' heat and a film's interfaces are left out.", "known_error": "It usually reads low, and it failed its check on films. For about 55 bulk oxide glasses at room temperature, it gave a median 0.8 of the measured value, and 0.65 to 1.1 for eight in ten. About a quarter of those were measured as diffusivities, which we multiplied by our own heat capacities. For 19 oxide and nitride films the median was 0.8 too, but that range was 0.5 to 1.6, and it predicted the changes between one laboratory's films no better than assuming none. In–Zn and In–Ga–Zn oxides read 0.45 to 0.75, and no oxide of Hf or Zr could be checked. Other temperatures are nearly unchecked, and the cold values can be much lower still, as Si₃N₄'s was at 100 K.", "at_300_k_w_per_m_k": 0.722, "along_x_y_and_z_at_300_k_w_per_m_k": [0.793, 0.68, 0.693], "by_temperature_w_per_m_k": {"100 K": 0.403, "150 K": 0.53, "200 K": 0.616, "250 K": 0.677, "300 K": 0.722, "400 K": 0.785, "500 K": 0.824, "600 K": 0.85}}, "dielectric_response": {"method": "Perturbation theory in r²SCAN+rVV10 by our DFT code, on a shifted 2×2×2 mesh, with the ions' part from the harmonic modes at Γ. One soft mode can dominate that part in a cell.", "known_error": "These weren't themselves checked against measurements. In 356 oxide cells both constants were a median 2% above those of a method in VASP, whose static constant erred by about 25% against measured oxides. That one was 1.6 to 1.8 times too high for five of nine films with much La or Zr, and only 0.4 to 0.6 of the four highest measured constants, those of Nb₂O₅, SrTa₂O₆, LaLuO₃ and a bismuth borate.", "electronic_dielectric_constant": 2.44, "static_dielectric_constant": 5.42, "mean_born_charges_e": {"O": -1.68, "Si": 3.21, "Zn": 1.97}}, "run_times": ["r²SCAN+rVV10 relaxation, perturbation theory with a field and Allen–Feldman sums in our DFT code (101 atoms): 547 s on 16 vCPUs (AMD EPYC)."]}